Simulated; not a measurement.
{"fragment": "Ru(CO)", "formula": "RuCO", "face": "Ru(10-15)", "about": "Part of a network of reactions for the thermal atomic layer deposition of Ru on itself. The slab was cut from the crystal at rev-vdW-DF2's lattice (a = 2.711, c = 4.276 Å), and is 7.2 Å thick, with its lowest 50% of atoms held. It has narrow (0001) terraces, between steps of both close-packed sorts. In rev-vdW-DF2's tests of this slab with Cl, CO and an adatom, a finer k-mesh than the energies' moved an energy of adsorption by up to 0.01 eV (0.6%), a wider cell (where the site was the same) by 0.01 eV (0.6%), and more held layers by 0.13 eV (7.0%), where the percentages are of those energies' mean size.", "method": "Plane-wave PAW DFT. rev-vdW-DF2 made the structures and vibrations, from starts that learned potentials proposed, and r²SCAN+rVV10, optB88-vdW and RPBE are single points on those structures. optB88-vdW is close kin to rev-vdW-DF2, so their agreement shows little, and RPBE has no dispersion, so it binds large fragments too weakly. A star marks what is adsorbed. Each fragment is alone in its cell on a clean face, where a film that grows is crowded and rough. Energies are electronic, with no zero-point energy unless they say so. The slab is Ru80, with its lowest 40 atoms held, in a cell of 1.35 nm² by 25 Å, with a dipole correction. Its k-mesh is 2×2 shifted for structures and 3×3 for energies, which are extrapolated from a Gaussian smearing of 0.2 eV. Each energy had a search for lower electronic states. rev-vdW-DF2's also tested for a magnet, and the other methods have spin only where it found one. Free molecules and solids were relaxed in rev-vdW-DF2 too, in cells and meshes of their own, and each method has one cutoff for them and the slab. Atoms count as bonded within 1.22 times the sum of their covalent radii plus 0.1 Å, and hollows of different stacking aren't told apart. Wavenumbers are with the slab held still, so by the reduced mass the stretch of a bond to one of its atoms is too low, by up to about half where that atom is much the lighter.", "search": "The learned potential PET-MAD relaxed 112 starts, which were made by docking it at random sites. It then tried 64 changes to the lowest. Another learned potential relaxed 144 more starts. DFT relaxed 5 of the proposed structures.", "known_errors": ["Against 9 binding energies of H, O and small molecules on Ru, Rh and Ir, derived from measurements, the mean absolute error was 0.33 eV (29% of the mean size) in rev-vdW-DF2, 0.49 (43%) in r²SCAN+rVV10, 0.33 (29%) in optB88-vdW and 0.29 (25%) in RPBE. In rev-vdW-DF2, all of them were too strong. RPBE's error is mostly that of NH₃ and two alkanes, which it binds too weakly or not at all. In rev-vdW-DF2, 7 differences between them of over 0.2 eV (0.61 on average) were 25% off, and 100% had the right sign. So rev-vdW-DF2 missed our pass mark (0.2 eV and 25%, with differences under 50% off and 85% right in sign). Trends between faces are barely tested. No measured case had a halogen, a precursor or a large ligand, or was on Mo or a compound.", "In all 26 whole reactions that were checked against tabulated enthalpies (of metal halides, carbonyls and RuO₄), all four methods put the way from the gaseous precursor to the film too far uphill, by a mean 1.6 to 1.9 eV a molecule (47% to 57% of the mean size). Their spread doesn't show this error, and how it's shared among the steps is unknown.", "A random 75 early fragments were searched again, about three times as hard and from another seed. In rev-vdW-DF2 that found a state over 0.1 eV lower (3% of a mean formation energy) in 6 of them, by at most 0.8 eV. The larger ones among them had had about 50 to 65 starts on PET-MAD, where later ones have 112."], "first_starts_that_became_something_else_on_PET-MAD": {"Ru* + CO*": 2}, "formation_energy_eV": {"reaction": "Ru(solid) + CH4(g) + H2O(g) → Ru(CO)* + 3 H2(g)", "rev-vdW-DF2": 1.06, "r²SCAN+rVV10": 1.19, "optB88-vdW": 1.0, "RPBE": 1.39, "range": "0.39 eV, 34% of their mean size (0.19 eV without RPBE)", "signs": "agree"}, "in_rev-vdW-DF2": {"bonded": "Ru to 5 Ru; C to 2 Ru", "bonds_to_the_slab_Å": {"Ru1–Ru(s)": [2.47, 2.47, 2.59, 2.7, 2.7], "C2–Ru(s)": [2.24, 2.24]}, "own_bonds_Å": {"Ru1–C2": 2.01, "C2–O3": 1.19}, "bader_charge_e": -0.33, "bader_charges_e": {"Ru1": 0.14, "C2": 0.58, "O3": -1.05}, "work_function_eV": {"clean": 4.87, "with_it": 5.15}, "d_band_centre_of_the_bonded_atoms_when_clean_eV": -1.45, "largest_move_of_a_slab_atom_Å": 0.1, "wavenumbers_cm-1": "88 120 135 165 186 266 277 395 1729", "poses_and_their_eV_above_it_on_the_structures_mesh": [["Ru to 5 Ru; C to 2 Ru", 0.0], ["Ru to 5 Ru; C to 1 Ru", 0.11]], "structure_Å": "Ru1 0.00 0.00 0.52; C2 1.68 0.18 1.61; O3 2.13 0.23 2.71; Ru(s) 0.17 -1.43 -1.49; Ru(s) -0.14 1.43 -1.49; Ru(s) -2.28 -0.25 -0.67; Ru(s) 2.40 -1.08 -0.10; Ru(s) 2.11 1.57 -0.09"}, "run_times": ["a search for a fragment's poses with the learned potential PET-MAD (83 atoms): 444 s on 16 vCPUs (Intel Xeon).", "relaxations with a learned potential, and not DFT (83 atoms): 27 s on one shared H100.", "rev-vdW-DF2 relaxation of a slab, 6 runs (80 to 83 atoms): 45 to 786 s each on 16 vCPUs (AMD EPYC, Intel Xeon).", "rev-vdW-DF2 single point on a slab, with a search for lower electronic states, 3 runs (80 to 83 atoms): 31 to 574 s each on 16 vCPUs (AMD EPYC, Intel Xeon).", "r²SCAN+rVV10 single point on a slab, with a search for lower electronic states, 2 runs (80 to 83 atoms): 170 to 359 s each on 16 vCPUs (AMD EPYC, Intel Xeon).", "optB88-vdW single point on a slab, with a search for lower electronic states, 2 runs (80 to 83 atoms): 45 to 823 s each on 16 vCPUs (AMD EPYC, Intel Xeon).", "RPBE single point on a slab, with a search for lower electronic states, 2 runs (80 to 83 atoms): 39 to 112 s each on 16 vCPUs (AMD EPYC, Intel Xeon).", "rev-vdW-DF2 force constants of an adsorbate by finite differences in the DFT code (83 atoms): 755 s on 16 vCPUs (Intel Xeon)."]}